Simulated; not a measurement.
{"formula": "Cu2GeSe3", "space_group": "P31m", "property": "optical response and colour of a metal", "method": {"name": "r²SCAN", "program": "dft", "known_error": "In our tests on 21 metals, its reflectance near 633 nm missed the measured one by 4 percentage points in the median, but by 19 to 28 in copper, TiN and AuAl₂, and in an earlier test by 38 in VN."}, "notes": ["The spectrum is that of independent particles, without local fields or spin–orbit coupling. The free electrons' damping isn't calculated, but taken as 0.1 eV. The transitions between bands are smeared by 0.1 eV, and their lifetimes, which would smooth peaks and dips, are left out.", "A reflectance is a flat surface's at normal incidence, and the colour is that of its mirror reflection in daylight. They and ε are means over polarisations. The film is free-standing and has that mean ε, and the sunlight is AM1.5G. The sphere is far smaller than the wavelength, and a value for a range is a mean over photon energy. The dip is the lowest clear local minimum from 390 to 750 nm, and its place is only rough.", "r²SCAN puts the filled d bands of Cu too high, so any transitions from them begin too low, in a true metal by some tenths of an eV.", "The lowest plasmon is taken as the first energy at which ε₁ rises through zero with an ε₂ under 2, or under 5 if that zero is sharp. The strongest peak of energy loss can lie far higher. Over 8 eV ε₁ often grazes zero, so the plasmon can be many eV wide, and another zero could have counted. Its energy hasn't been tested against measurement."], "values": {"unscreened_plasma_energy_of_free_electrons_eV": 1.85, "least_unscreened_plasma_energy_over_polarisations_eV": 1.5, "polarisation_of_plasmon_and_onset": "across c", "lowest_plasmon_eV": 16.76, "interband_onset_eV": null, "reflectance_percent": {"450 nm": 30, "550 nm": 32, "633 nm": 27, "650 nm": 29}, "permittivity_at_633_nm": {"ε1": 5.3, "ε2": 6.0}, "dip_in_reflectance": {"wavelength_nm": 620, "reflectance_percent": 27}, "interband_ε2": {"0.5 eV": 9.5, "0.75 eV": 11, "1 eV": 9.1, "1.25 eV": 6.8, "1.5 eV": 7.5, "2 eV": 5.6, "3 eV": 6.3, "5 eV": 7.3}, "colour_CIELAB": {"L*": 62, "a*": -3, "b*": 1, "C*": 3}, "sunlight_absorbed_by_an_opaque_piece_percent": 67, "daylight_through_a_10_nm_film_percent": 49, "width_of_hyperbolic_range_eV": 0.0, "absorption_of_a_small_sphere_in_water_um2_per_um3": {"400 to 700 nm": 14, "700 to 1350 nm": 7.5}, "mean_interband_ε2_from_800_to_2500_nm": 8.5}, "structure": {"cell": {"a": 6.832, "c": 6.477}, "sites": [["Cu", "1a", 0, 0, 0], ["Cu", "3c", 0.3296, 0, 0.4639], ["Ge", "2b", "1/3", "2/3", 0.9972], ["Se", "1a", 0, 0, 0.3653], ["Se", "2b", "1/3", "2/3", 0.3662], ["Se", "3c", 0.3263, 0, 0.8404]], "relaxed_in": "r²SCAN", "starting_structure": "a calculated one from the Open Quantum Materials Database"}, "ground_state": {"method": "r²SCAN", "program": "dft", "energy_above_hull_meV_per_atom": 94, "magnetic_order": "none"}, "notes_on_the_results": {"notes": ["The free electrons' plasma energy is 1.85 eV (2.0 across c and 1.5 along c). The plasmon is given for light polarised across c, where the crystal conducts best. That polarisation's ε₁ first rises through zero at 0.67 eV, but with an ε₂ of 7.9 that is too damped to count as a plasmon. The lowest zero that is sharp, or has little loss, is the plasmon at 16.76 eV.", "Up to 8 eV, the mean ε₂ of the transitions between bands has local peaks of 9.5 at 1.7 eV, 8.6 at 4.4 eV and 8.6 at 6.3 eV. For light polarised across c, the ε₂ of the transitions between bands is already over 1 at 0.3 eV, the lowest energy that is looked at, so no onset is given. A clear window, in which it stays under 1 just above the plasmon, is looked for only where the plasmon lies under 5 eV.", "Between 0.5 and 5 eV, a small sphere of it in water absorbs with its most prominent peak at 3.00 eV, where its cross-section for each volume is 20 μm² per μm³ and ε is 3.9 + 5.1i for the polarisation that absorbs most. By 5 eV that cross-section has risen further, to 44. The sphere's plasmon needs ε₁ near −3.5 and a small ε₂.", "From 0.34 eV to 0.66 eV, ε₁ is negative for one polarisation and positive for another, and that is the widest of several such stretches. But to count as hyperbolic it has to be larger in size than ε₂ in both, and no such range is 0.05 eV wide. Within that stretch it comes nearest at 0.56 eV, where ε is −9.5 + 8.0i across c and 10 + 15i along c.", "The remaining notes are on the crystal's structure and ground state.", "Another structure of this formula, a measured one (COD 2108771) in space group Cc, lies 82 meV per atom below the crystal."]}, "run_times": {"this_property": ["r²SCAN single point with independent-particle optics (12 atoms, 7×7×7 k-mesh, 177 bands, k·p interpolation between the k-points): 4.5 min on 4 vCPUs (Intel Xeon)."]}}